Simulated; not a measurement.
{"formula": "Sr3Ca2Ag4", "space_group": "C2/m", "property": "electric field gradients and quadrupole couplings", "method": {"name": "r²SCAN", "program": "dft", "known_error": "In our tests on 74 crystals, 83 quadrupole couplings of various elements lay typically 10% from the measured ones, and within 25% four times in five, though small ones can be far off."}, "notes": ["The gradients are for atoms at rest. Vzz is the tensor's principal value of largest size. A coupling is the size of eQVzz/h, for the isotope's tabulated quadrupole moment Q (Stone, IAEA, INDC(NDS)-0833, 2021). A site's number counts its element's sites in the structure's order."], "caution": "Some of these results are doubtful; see the notes after them.", "structure": {"cell": {"a": 11.823, "b": 4.651, "c": 10.635, "beta": 96.18}, "sites": [["Sr", "2a", 0, 0, 0], ["Sr", "4i", 0.3731, 0, 0.6146], ["Ca", "4i", 0.3244, 0, 0.2166], ["Ag", "4i", 0.0821, 0, 0.6065], ["Ag", "4i", 0.2907, 0, 0.9308]], "relaxed_in": "r²SCAN", "starting_structure": "a calculated one from the Alexandria database"}, "values": {"sites": {"Sr1": {"Vzz_1e21_V_per_m2": 4.25, "asymmetry": 0.64, "isotope": "87Sr", "quadrupole_coupling_size_MHz": 31.3, "highest_NQR_line_MHz": 5.04}, "Sr2": {"Vzz_1e21_V_per_m2": -1.53, "asymmetry": 0.29, "isotope": "87Sr", "quadrupole_coupling_size_MHz": 11.3, "highest_NQR_line_MHz": 1.86}, "Ca": {"Vzz_1e21_V_per_m2": 3.78, "asymmetry": 0.14, "Vzz_axis": "at 73° to its shortest bond (to Ag)", "isotope": "43Ca", "quadrupole_coupling_size_MHz": 3.73, "highest_NQR_line_MHz": 0.797}, "Ag1": {"Vzz_1e21_V_per_m2": -4.72, "asymmetry": 0.27}, "Ag2": {"Vzz_1e21_V_per_m2": 5.32, "asymmetry": 0.14}}}, "ground_state": {"method": "r²SCAN", "program": "dft", "energy_above_hull_meV_per_atom": 69, "magnetic_order": "none"}, "notes_on_the_results": {"notes": ["At Sr1, Sr2, Ag1 and Ag2, a coarser mesh of k-points may change the gradient by up to a quarter, or by 0.04 × 10²¹ V/m² where it is small."]}, "run_times": {"this_property": ["r²SCAN single point with electric field gradients, 2 runs (9 atoms): 22 s (675 k-points) and 40 s (1,470 k-points) on 16 vCPUs (AMD EPYC)."]}}